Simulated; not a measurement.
{"formula": "La6MgSn2S14", "space_group": "P3", "property": "piezoelectric response", "method": {"name": "r²SCAN, from the Berry phases and stresses of strained cells, the Born charges and the vibrations at Γ, at 0 K", "program": "dft", "known_error": "In our tests of r²SCAN on three crystals like wurtzite, d₃₃ was 2 to 20% from the measured one, and a soft crystal's coefficients, or those whose electrons' and atoms' parts largely cancel, can be much further off."}, "notes": ["The coefficients are the independent ones of one domain, in Voigt's notation, with x along a and y in the plane of a and b. e is for a held strain, and d for a free crystal. Both change sign in the inverted crystal.", "The values leave out spin–orbit coupling.", "The remaining notes are on the crystal's structure and ground state.", "The gap in r²SCAN is typically 20 to 30% too narrow, by our tests."], "structure": {"cell": {"a": 10.38, "c": 6.04}, "sites": [["La", "3d", 0.1323, 0.3577, 0], ["La", "3d", 0.356, 0.2226, 0.4949], ["Mg", "1a", 0, 0, 0.7741], ["Sn", "1b", "1/3", "2/3", 0.4249], ["Sn", "1c", "2/3", "1/3", 0.9164], ["S", "1b", "1/3", "2/3", 0.8137], ["S", "1c", "2/3", "1/3", 0.3061], ["S", "3d", 0.0928, 0.5782, 0.2589], ["S", "3d", 0.0944, 0.2452, 0.5405], ["S", "3d", 0.2456, 0.1537, 0.0111], ["S", "3d", 0.5164, 0.0923, 0.7523]], "relaxed_in": "r²SCAN", "starting_structure": "a guess, made by putting other elements into another crystal's structure, and relaxing or resizing it with learned potentials"}, "values": {"largest_longitudinal_e_C_per_m2": 1.31, "largest_longitudinal_d_pC_per_N": 42.9, "largest_shear_d_pC_per_N": 47.9, "size_of_hydrostatic_d_pC_per_N": 6.5, "largest_longitudinal_g_mV_m_per_N": 159, "largest_thickness_coupling_k2_percent": 10.8, "largest_shear_thickness_coupling_k2_percent": 14.7, "largest_clamped_film_e31f_C_per_m2": 1.34, "largest_harvesting_figure_GPa": 8.1, "e_C_per_m2": {"e11": 0.01, "e14": 0.01, "e15": 0.1, "e22": -0.03, "e31": 0.43, "e33": -1.31}, "d_pC_per_N": {"d11": 0.1, "d14": 0.3, "d15": 2.8, "d22": -0.6, "d31": 18.2, "d33": -42.9}, "elastic_constants_GPa": {"C11": 102, "C12": 35.5, "C13": 48.1, "C33": 71.3, "C44": 36.2, "C14": -2.8, "C15": 1.4}}, "ground_state": {"method": "r²SCAN", "program": "dft", "energy_above_hull_meV_per_atom": 0, "magnetic_order": "none"}, "notes_on_the_results": {"notes": ["The longitudinal e is largest in size along c, at −1.31 C/m². Of that, −0.09 comes from the electrons with the atoms held, and −1.22 from the atoms' shifts.", "A plate's most nearly longitudinal thickness vibration has a coupling k² of up to 10.8%, with the plate's normal along c. Along it, the static permittivity with the cell held is 22.4, and the stiffness against stretching is 71 GPa. A shear thickness vibration's k² is up to 14.7%, with the normal along (x, y, z) = (0.00, −0.57, 0.82). Its motion is along (x, y, z) = (−0.04, 0.75, 0.66), with an e of 0.76 C/m² in size and a stiffness at zero field of 18.8 GPa. The static permittivity along that normal is 20.2.", "In a film that its substrate holds in the plane, the transverse coefficient e₃₁,f, which is the charge on its faces for a stretch in the plane, is up to 1.34 C/m² in size, with the film's normal along (x, y, z) = (0.00, 0.24, 0.97). With that normal, e₃₁,f is +1.34 C/m² for a stretch along (x, y, z) = (1.00, 0.04, −0.01), against +1.14 for one across that. Of the +1.34, +0.08 comes from the electrons with the atoms held, and +1.26 from the atoms' shifts. The harvesting figure e₃₁,f²/ε is up to 8.1 GPa, with the normal along (x, y, z) = (0.00, 0.24, 0.97), where the film's relative permittivity is 25.2.", "In size, the largest longitudinal d is 42.9 pC/N, along c. The largest voltage coefficient g of a plate with electrodes on its faces, which is d over the free crystal's permittivity, both along its normal, is 159 mV m/N, along c. The largest shear coefficient of any cut is 47.9 pC/N in size, with the field along (x, y, z) = (0.00, −0.57, 0.82), and the shear in a plane that contains the field. The hydrostatic coefficient, which is the polarisation that an equal pressure on all sides gives, is 6.5 pC/N in size. For a field along the polar axis, in whichever sense gives the larger result, the least of the three principal strain coefficients is −18.2 pC/N."]}, "run_times": {"this_property": ["r²SCAN DFPT Γ-point phonons, permittivity and Born charges with their ground state (23 atoms, 36 k-points, further k-points of its own for the field's response): 2.6 min on 16 vCPUs (Intel Xeon).", "r²SCAN single point with Berry-phase polarisation (23 atoms, 36 k-points): 39 s on 4 vCPUs (Intel Xeon).", "r²SCAN single point with Berry-phase polarisation, 4 runs (23 atoms, 36 k-points): 30 to 36 s each on 16 vCPUs (Intel Xeon), summing to 2.2 min.", "Together these used 79 vCPU-minutes."]}}